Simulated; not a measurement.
{"formula": "BiInO3", "space_group": "C2/c", "property": "spontaneous polarisation and its reversal", "method": {"name": "the symmetry of the structure as r²SCAN relaxed it, within 0.03 Å", "program": "dft", "known_error": "A shallow polar well can be lost in this method, as that of SbSI, a real ferroelectric, was in our tests."}, "notes": ["The values leave out spin–orbit coupling.", "The remaining notes are on the crystal's structure and ground state.", "With spin–orbit coupling a gap in r²SCAN is usually too narrow, so it needn't be nearer the real one than the gap without."], "structure": {"cell": {"a": 10.071, "b": 5.975, "c": 10.284, "beta": 108.75}, "sites": [["Bi", "8f", 0.1358, 0.1796, 0.6345], ["In", "4c", 0.25, 0.25, 0], ["In", "4e", 0, 0.2477, 0.25], ["O", "8f", 0.0799, 0.1714, 0.081], ["O", "8f", 0.1489, 0.0361, 0.8307], ["O", "8f", 0.1651, 0.4586, 0.3674]], "relaxed_in": "r²SCAN", "starting_structure": "a calculated one from the Alexandria database"}, "values": {"spontaneous_polarisation_μC_per_cm2": 0}, "ground_state": {"method": "r²SCAN", "program": "dft", "energy_above_hull_meV_per_atom": 30, "magnetic_order": "none"}, "notes_on_the_results": {"notes": ["The polar starting structure relaxes into one that isn't polar, and so has nothing to reverse.", "The remaining notes are on the crystal's structure and ground state.", "The crystal's relaxation began in space group Cc with 20 atoms in the primitive cell, and ended within 0.03 Å of the higher symmetry of space group C2/c.", "Without spin–orbit coupling, a wide gap in r²SCAN of an oxide of Bi is typically within about 10% of the measured edge of absorption."]}}